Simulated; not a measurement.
{"title": "Infrared bands before and after a step. First ligand exchange, on hydroxylated monoclinic HfO₂(-111), with 2.3 terminal OH and 2.3 bridging OH per nm²: RuCp₂ binds at O–H and loses Cp as CpH", "sort": "first ligand exchange", "process": "Steps of this sort occur in a precursor's half-cycle of atomic layer deposition. These molecules and this surface are one of many combinations that were calculated for comparison, and need not be a working process.", "equation": "O–H* + RuCp₂ → O–Ru(C₅H₅)* + CpH", "notation": "A star marks what is bound to the surface. Cp is cyclopentadienyl.", "surface": "hydroxylated monoclinic HfO₂(-111), with 2.3 terminal OH and 2.3 bridging OH per nm²", "molecules": ["RuCp₂, bis(cyclopentadienyl)ruthenium", "CpH, cyclopentadiene"], "series": [{"series": "on several surfaces: RuCp₂ binds at X–H and loses Cp as CpH", "what_changes": "the surface", "here": "hydroxylated monoclinic HfO₂(-111), with 2.3 terminal OH and 2.3 bridging OH per nm²"}, {"series": "on hydroxylated monoclinic HfO₂(-111), with 2.3 terminal OH and 2.3 bridging OH per nm²: M(C₅H₅)₂ binds at O–H and loses Cp as CpH", "what_changes": "the central atom M", "here": "Ru"}, {"series": "on hydroxylated monoclinic HfO₂(-111), with 2.3 terminal OH and 2.3 bridging OH per nm²: RuL₂ binds at O–H and loses L as HL", "what_changes": "the ligand L", "here": "Cp"}], "method": {"structures": "The slab was cut from the bulk crystal, with 3 trilayers, of which the lowest is held. Water was split on it, at places that were sought with the learned potential PET-MAD and ranked in r²SCAN+rVV10. Its back has the same ending, which is held too. The cell has r²SCAN+rVV10's own lattice constants. A terminal OH can lean over to bridge two Hf at almost no change of energy, so an adsorbate can move it. On the like face of ZrO₂ every OH is bridging. A learned potential (or in a few steps a rule) proposed the step's product, and r²SCAN+rVV10 in our DFT code relaxed it and the surface before the step. Lower forms may exist. The periodic cell is 11.87 by 12.09 Å at 114°, with about 10 Å of vacuum along z. For this record each method relaxed all but the 45 held atoms again, in that same cell, by our quasi-Newton optimiser on VASP's forces, to 0.015 eV/Å unless a doubt says otherwise.", "dft": "Plane-wave PAW DFT in VASP 6.6.1, with a cutoff of 520 eV, the Γ point alone, Gaussian smearing of 0.01 eV, a dipole correction, and no spin unless a note says so. A value is r²SCAN+rVV10's unless it names another method.", "vibrations": "Each method's force constants are from central differences of its forces, at ±0.03 Å, or ±0.015 Å for an H on C, N, O, F or another H. Only the atoms whose positions are listed move: the added and the reacting groups, some other groups whose bond to H the step stretches, shortens or turns, and some of the atoms that hold them. The others are held in place, and atoms that a translation of the slab relates share their constants.", "bands": "A band gathers nearby modes with one assignment, and gives their summed intensity and their mean wavenumber, weighted by the intensities of r²SCAN+rVV10's modes. Another method's modes, and those with every moving H replaced by D, are matched by overlap, and left out where that is poor. Modes under 300 cm⁻¹ aren't given, nor the slab's own, nor most that are dark because like groups move out of phase. A band's coupling is the kinetic energy that the held neighbours would have as free masses, as a share of its own. It's stated from 4%, where the band is less sure, and the band is left out from 8%, or from 30% for a ligand's own motion. Some that are given still lie among the slab's own phonons, and would mix with them.", "assignments": "Our code makes the assignments, by each bond's share of the potential energy and the bends' kinetic energies. Shares are rough for bends, and for bonds in a ring or a bridge, so a name with a share under half is unsure too. “On” lists a group's bonded neighbours, and a dash says nothing of a bond's order. Symmetric and antisymmetric compare a bridge's bonds to like atoms, and otherwise the like bonds of the atom that is named first. A skeletal bend changes the directions of the named atom's bonds to heavy atoms. Its share is scaled down above 1100 cm⁻¹, where such motion is mostly recoil. A group is called hydrogen-bonded if its H points towards a C, N, O or F within 2.2 Å, and weakly so within 2.6 Å. Those limits are 2.3 and 2.9 Å for a heavier chalcogen or halogen, and 1.8 and 2.05 Å for a hydride. A force constant is the Cartesian one between the bond's two atoms, along the bond, and not a valence one.", "intensities": "An intensity is the usual double-harmonic one, per mole of cells, for only the named directions of the field. The normal one is from the slope of the whole cell's dipole, so it includes the slab's screening, and is that for a field in the vacuum. That slope is found from the forces in fields of ±0.1 V/Å in PBEsol, and otherwise from the displacements. The in-plane one sums both directions, from PBEsol's Born charges by perturbation theory, with no dipole correction. These are rough on so few k-points, and what their sum misses zero by is taken off the slab's own heavy atoms. ", "anharmonicity": "“With anharmonicity” is an estimate for stretches of H, which takes each bond as a Morse oscillator whose exponent is from DFT's forces at ±0.06 Å, with one exponent for all of a carbon's H. It's rough for hydrogen-bonded groups."}, "known_errors": ["Against 27 measured bands of groups on oxides and nitrides, mostly as powders or films, r²SCAN+rVV10's wavenumbers (with anharmonicity for stretches of H, and otherwise harmonic) are a median 1.5% off, or 27 cm⁻¹, with 11 too high. 25 are within 6%, and the worst is 9% off. Of 24 differences of 20 cm⁻¹ or more between like bands, 19 have the right sign, and their median error is 60%. 2 more measured bands couldn't be matched with a calculated one. 1 hadn't finished, and couldn't turn the verdict. That missed our marks, which were a median of 2.5%, nine in ten within 6%, four signs in five, and differences to 50%.", "Intensities weren't checked on surfaces. In 21 measured bands of 8 small gases, r²SCAN+rVV10's are a median 18% off, and lie between 0.7 and 1.6 times the measured ones, which are themselves unsure by 10 to 20%.", "The former's intensities of over 10 km/mol changed by a median of under 1% (at most 87%).", "The former's intensities of over 10 km/mol changed by a median 3% (at most 25%).", "Wavenumbers are unscaled, and are for this one structure at rest, with its periodic images moving in phase. Overtones, Fermi resonances, line widths, temperature, other conformers and sites, and coupling to groups that are held are all left out."], "before_the_step": {"moving_atoms": "H₄O₆", "modes_given": "12 of 30", "bands": [{"assignment": "O–H stretch of OH on Hf", "at": "O123", "modes": 1, "harmonic_per_cm": {"r²SCAN+rVV10": 3813, "rev-vdW-DF2": 3687, "PBEsol": 3705}, "with_anharmonicity_per_cm": 3626, "harmonic_with_D_per_cm": 2775, "bond_Å": {"r²SCAN+rVV10": 0.961, "rev-vdW-DF2": 0.971, "PBEsol": 0.972}, "force_constant_eV_per_Å2": 49.8}, {"assignment": "O–H stretch of OH on two Hf", "at": "O115 O121", "modes": 2, "harmonic_per_cm": {"r²SCAN+rVV10": 3761, "rev-vdW-DF2": 3634, "PBEsol": 3636}, "range_per_cm": [3754, 3764], "with_anharmonicity_per_cm": 3574, "harmonic_with_D_per_cm": 2736, "bond_Å": {"r²SCAN+rVV10": 0.965, "rev-vdW-DF2": 0.975, "PBEsol": 0.976}, "force_constant_eV_per_Å2": 48.1}, {"assignment": "O–H stretch of hydrogen-bonded OH on two Hf", "at": "O117", "modes": 1, "harmonic_per_cm": {"r²SCAN+rVV10": 3128, "rev-vdW-DF2": 2972, "PBEsol": 2691}, "with_anharmonicity_per_cm": 2834, "harmonic_with_D_per_cm": 2282, "bond_Å": {"r²SCAN+rVV10": 0.997, "rev-vdW-DF2": 1.011, "PBEsol": 1.03}, "force_constant_eV_per_Å2": 34.4, "hydrogen_bond": "1.74 Å from H to O"}, {"assignment": "bend of OH on two Hf", "at": "O117", "modes": 1, "harmonic_per_cm": {"r²SCAN+rVV10": 1083, "rev-vdW-DF2": 1075, "PBEsol": 1146}, "harmonic_with_D_per_cm": 786, "normal_intensity_km_per_mol": {"r²SCAN+rVV10": 0.4, "rev-vdW-DF2": 0.3, "PBEsol": 0.0}}, {"assignment": "bend of OH on two Hf", "at": "O117", "modes": 1, "harmonic_per_cm": {"r²SCAN+rVV10": 949, "rev-vdW-DF2": 955, "PBEsol": 1035}, "harmonic_with_D_per_cm": 690}, {"assignment": "bend of OH on two Hf", "at": "O115 O121", "modes": 2, "harmonic_per_cm": {"r²SCAN+rVV10": 832, "rev-vdW-DF2": 810, "PBEsol": 807}, "range_per_cm": [824, 838], "harmonic_with_D_per_cm": 625}, {"assignment": "bend of OH on two Hf", "at": "O121", "modes": 1, "harmonic_per_cm": {"r²SCAN+rVV10": 721, "rev-vdW-DF2": 709, "PBEsol": 704}, "harmonic_with_D_per_cm": 533}, {"assignment": "bend of OH on Hf", "at": "O123", "modes": 1, "harmonic_per_cm": {"r²SCAN+rVV10": 691, "rev-vdW-DF2": 683, "PBEsol": 686}}, {"assignment": "bend of OH on two Hf", "at": "O115", "share_percent": 62, "mixed_with": "motion of the slab's own bonds (37%)", "modes": 1, "harmonic_per_cm": {"r²SCAN+rVV10": 582, "rev-vdW-DF2": 562, "PBEsol": 573}}, {"assignment": "torsion of OH on Hf", "at": "O123", "share_percent": 47, "mixed_with": "motion of the slab's own bonds (44%)", "coupling_percent": 4, "modes": 1, "harmonic_per_cm": {"r²SCAN+rVV10": 546, "rev-vdW-DF2": 536, "PBEsol": 545}}], "strongest_left_out_for_their_coupling": ["antisymmetric Hf–O stretch of OH on two Hf", "symmetric Hf–O stretch of OH on two Hf", "Hf–O stretch of OH on Hf", "skeletal bend at OH on two Hf"]}, "after_the_step": {"moving_atoms": "Hf₅RuC₅H₈O₆", "modes_given": "42 of 75", "bands": [{"assignment": "O–H stretch of weakly hydrogen-bonded OH on Hf", "at": "O123", "modes": 1, "harmonic_per_cm": {"r²SCAN+rVV10": 3774, "rev-vdW-DF2": 3640, "PBEsol": 3598}, "with_anharmonicity_per_cm": 3582, "harmonic_with_D_per_cm": 2746, "bond_Å": {"r²SCAN+rVV10": 0.963, "rev-vdW-DF2": 0.974, "PBEsol": 0.977}, "force_constant_eV_per_Å2": 48.5, "hydrogen_bond": "2.41 Å from H to C"}, {"assignment": "O–H stretch of OH on two Hf", "at": "O121", "modes": 1, "harmonic_per_cm": {"r²SCAN+rVV10": 3754, "rev-vdW-DF2": 3620, "PBEsol": 3640}, "with_anharmonicity_per_cm": 3563, "harmonic_with_D_per_cm": 2732, "bond_Å": {"r²SCAN+rVV10": 0.964, "rev-vdW-DF2": 0.975, "PBEsol": 0.975}, "force_constant_eV_per_Å2": 47.9}, {"assignment": "O–H stretch of hydrogen-bonded OH on two Hf", "at": "O117", "modes": 1, "harmonic_per_cm": {"r²SCAN+rVV10": 3275, "rev-vdW-DF2": 3073, "PBEsol": 2829}, "with_anharmonicity_per_cm": 3008, "harmonic_with_D_per_cm": 2387, "bond_Å": {"r²SCAN+rVV10": 0.989, "rev-vdW-DF2": 1.005, "PBEsol": 1.021}, "force_constant_eV_per_Å2": 37.4, "hydrogen_bond": "1.83 Å from H to O"}, {"assignment": "C–H stretch of CH on two C and Ru", "at": "C138 C139 C140 C141 C142", "modes": 5, "harmonic_per_cm": {"r²SCAN+rVV10": 3233, "rev-vdW-DF2": 3148, "PBEsol": 3119}, "range_per_cm": [3192, 3239], "with_anharmonicity_per_cm": 3108, "harmonic_with_D_per_cm": 2399, "normal_intensity_km_per_mol": {"r²SCAN+rVV10": 2.1, "rev-vdW-DF2": 2.3, "PBEsol": 6.2}, "in_plane_intensity_km_per_mol": {"PBEsol": 85}, "bond_Å": {"r²SCAN+rVV10": 1.081, "rev-vdW-DF2": 1.09, "PBEsol": 1.093}, "force_constant_eV_per_Å2": 33.8}, {"assignment": "bend of CH on two C and Ru", "at": "C138 C139 C140 C141 C142", "share_percent": 47, "mixed_with": "C–C stretch of CH on two C and Ru (39%)", "modes": 2, "harmonic_per_cm": {"r²SCAN+rVV10": 1429, "rev-vdW-DF2": 1392, "PBEsol": 1393}, "normal_intensity_km_per_mol": {"r²SCAN+rVV10": 0.2, "rev-vdW-DF2": 0.2, "PBEsol": 0.3}, "in_plane_intensity_km_per_mol": {"PBEsol": 9.0}}, {"assignment": "C–C stretch of CH on two C and Ru", "at": "C139 C140 C141 C142", "share_percent": 67, "mixed_with": "bend of CH on two C and Ru (22%)", "modes": 2, "harmonic_per_cm": {"r²SCAN+rVV10": 1373, "rev-vdW-DF2": 1343, "PBEsol": 1353}, "normal_intensity_km_per_mol": {"r²SCAN+rVV10": 0.3, "rev-vdW-DF2": 0.3, "PBEsol": 0.2}, "in_plane_intensity_km_per_mol": {"PBEsol": 5.6}, "bond_Å": {"r²SCAN+rVV10": 1.433, "rev-vdW-DF2": 1.439, "PBEsol": 1.437}, "force_constant_eV_per_Å2": 27.6}, {"assignment": "bend of CH on two C and Ru", "at": "C138 C139 C140 C141 C142", "modes": 1, "harmonic_per_cm": {"r²SCAN+rVV10": 1263, "rev-vdW-DF2": 1228, "PBEsol": 1223}, "harmonic_with_D_per_cm": 990, "normal_intensity_km_per_mol": {"r²SCAN+rVV10": 0.0, "rev-vdW-DF2": 0.0, "PBEsol": 0.2}, "in_plane_intensity_km_per_mol": {"PBEsol": 2.0}}, {"assignment": "C–C stretch of CH on two C and Ru", "at": "C139 C140 C141 C142", "share_percent": 65, "modes": 1, "harmonic_per_cm": {"r²SCAN+rVV10": 1122, "rev-vdW-DF2": 1098, "PBEsol": 1108}, "harmonic_with_D_per_cm": 1064, "normal_intensity_km_per_mol": {"r²SCAN+rVV10": 7.0, "rev-vdW-DF2": 6.8, "PBEsol": 7.5}, "in_plane_intensity_km_per_mol": {"PBEsol": 0.9}, "bond_Å": {"r²SCAN+rVV10": 1.432, "rev-vdW-DF2": 1.438, "PBEsol": 1.436}, "force_constant_eV_per_Å2": 27.8}, {"assignment": "bend of CH on two C and Ru", "at": "C138 C139 C140 C141 C142", "mixed_with": "C–C stretch of CH on two C and Ru (18%)", "modes": 2, "harmonic_per_cm": {"r²SCAN+rVV10": 1065, "rev-vdW-DF2": 1035, "PBEsol": 1038}, "range_per_cm": [1062, 1073], "normal_intensity_km_per_mol": {"r²SCAN+rVV10": 0.0, "rev-vdW-DF2": 0.0, "PBEsol": 0.0}, "in_plane_intensity_km_per_mol": {"PBEsol": 2.9}}, {"assignment": "bend of OH on two Hf", "at": "O117", "modes": 1, "harmonic_per_cm": {"r²SCAN+rVV10": 1046, "rev-vdW-DF2": 1052, "PBEsol": 1122}, "harmonic_with_D_per_cm": 760, "normal_intensity_km_per_mol": {"r²SCAN+rVV10": 0.4, "rev-vdW-DF2": 0.2, "PBEsol": 0.0}}, {"assignment": "bend of CH on two C and Ru", "at": "C138 C139 C140 C142", "share_percent": 58, "mixed_with": "C–C stretch of CH on two C and Ru (35%)", "modes": 2, "harmonic_per_cm": {"r²SCAN+rVV10": 1006, "rev-vdW-DF2": 979, "PBEsol": 985}, "harmonic_with_D_per_cm": 778, "normal_intensity_km_per_mol": {"r²SCAN+rVV10": 0.9, "rev-vdW-DF2": 0.8, "PBEsol": 0.7}, "in_plane_intensity_km_per_mol": {"PBEsol": 56}}, {"assignment": "bend of CH on two C and Ru", "at": "C138 C139 C141 C142", "modes": 2, "harmonic_per_cm": {"r²SCAN+rVV10": 925, "rev-vdW-DF2": 891, "PBEsol": 897}, "range_per_cm": [915, 927], "normal_intensity_km_per_mol": {"r²SCAN+rVV10": 2.3, "rev-vdW-DF2": 1.8, "PBEsol": 2.4}, "in_plane_intensity_km_per_mol": {"PBEsol": 21}}, {"assignment": "bend of OH on two Hf", "at": "O117", "share_percent": 75, "mixed_with": "bend of CH on two C and Ru (19%)", "modes": 1, "harmonic_per_cm": {"r²SCAN+rVV10": 904, "rev-vdW-DF2": 923, "PBEsol": 995}, "harmonic_with_D_per_cm": 659}, {"assignment": "bend of CH on two C and Ru", "at": "C138 C139 C140 C141 C142", "modes": 5, "harmonic_per_cm": {"r²SCAN+rVV10": 854, "rev-vdW-DF2": 828, "PBEsol": 824}, "range_per_cm": [823, 878], "by_field_per_cm": {"normal": 859, "in_plane": 843}, "harmonic_with_D_per_cm": 684, "normal_intensity_km_per_mol": {"r²SCAN+rVV10": 40, "rev-vdW-DF2": 28, "PBEsol": 24}, "in_plane_intensity_km_per_mol": {"PBEsol": 64}}, {"assignment": "bend of OH on two Hf", "at": "O121", "modes": 1, "harmonic_per_cm": {"r²SCAN+rVV10": 819, "rev-vdW-DF2": 802, "PBEsol": 796}, "harmonic_with_D_per_cm": 616}, {"assignment": "bend of OH on two Hf", "at": "O121", "modes": 1, "harmonic_per_cm": {"r²SCAN+rVV10": 734, "rev-vdW-DF2": 720, "PBEsol": 712}, "harmonic_with_D_per_cm": 544}, {"assignment": "bend of OH on Hf", "at": "O123", "share_percent": 78, "modes": 1, "harmonic_per_cm": {"r²SCAN+rVV10": 723, "rev-vdW-DF2": 708, "PBEsol": 724}}, {"assignment": "antisymmetric Hf–O stretch of O on three Hf and Ru", "at": "O104", "share_percent": 66, "coupling_percent": 8, "modes": 1, "harmonic_per_cm": {"r²SCAN+rVV10": 602, "rev-vdW-DF2": 589, "PBEsol": 585}, "harmonic_with_D_per_cm": 599, "bond_Å": {"r²SCAN+rVV10": 2.135, "rev-vdW-DF2": 2.138, "PBEsol": 2.141}, "force_constant_eV_per_Å2": 4.4}, {"assignment": "skeletal bend at CH on two C and Ru", "at": "C138 C139 C140 C141", "share_percent": 56, "mixed_with": "antisymmetric Ru–C stretch of CH on two C and Ru (23%)", "modes": 2, "harmonic_per_cm": {"r²SCAN+rVV10": 598, "rev-vdW-DF2": 576, "PBEsol": 586}, "harmonic_with_D_per_cm": 535}, {"assignment": "Hf–O stretch of O on two Hf and Ru", "at": "O115", "share_percent": 45, "mixed_with": "antisymmetric Hf–O stretch of O on three Hf and Ru (18%); Ru–O stretch of O on two Hf and Ru (18%)", "coupling_percent": 7, "modes": 1, "harmonic_per_cm": {"r²SCAN+rVV10": 578, "rev-vdW-DF2": 563, "PBEsol": 570}, "harmonic_with_D_per_cm": 578, "bond_Å": {"r²SCAN+rVV10": 2.047, "rev-vdW-DF2": 2.054, "PBEsol": 2.045}, "force_constant_eV_per_Å2": 9.3}, {"assignment": "Hf–O stretch of OH on Hf", "at": "O123", "share_percent": 76, "coupling_percent": 5, "modes": 1, "harmonic_per_cm": {"r²SCAN+rVV10": 554, "rev-vdW-DF2": 533, "PBEsol": 530}, "bond_Å": {"r²SCAN+rVV10": 2.027, "rev-vdW-DF2": 2.041, "PBEsol": 2.039}, "force_constant_eV_per_Å2": 13.0}, {"assignment": "antisymmetric Hf–O stretch of O on three Hf and Ru", "at": "O104 O110", "share_percent": 30, "mixed_with": "Hf–O stretch of O on two Hf and Ru (17%)", "modes": 2, "harmonic_per_cm": {"r²SCAN+rVV10": 526, "rev-vdW-DF2": 515, "PBEsol": 547}, "range_per_cm": [501, 527], "harmonic_with_D_per_cm": 514, "bond_Å": {"r²SCAN+rVV10": 2.197, "rev-vdW-DF2": 2.199, "PBEsol": 2.203}}, {"assignment": "Hf–O stretch of O on two Hf and Ru", "at": "O115", "share_percent": 20, "coupling_percent": 4, "modes": 1, "harmonic_per_cm": {"r²SCAN+rVV10": 513, "rev-vdW-DF2": 499, "PBEsol": 502}, "normal_intensity_km_per_mol": {"r²SCAN+rVV10": 0.1, "rev-vdW-DF2": 0.2, "PBEsol": 0.7}, "bond_Å": {"r²SCAN+rVV10": 2.047, "rev-vdW-DF2": 2.054, "PBEsol": 2.045}, "force_constant_eV_per_Å2": 9.3}, {"assignment": "Ru–C stretch of CH on two C and Ru", "at": "C138 C142", "share_percent": 29, "mixed_with": "antisymmetric Hf–O stretch of O on three Hf and Ru (21%); symmetric Hf–O stretch of O on two Hf and Ru (21%)", "coupling_percent": 6, "modes": 1, "harmonic_per_cm": {"r²SCAN+rVV10": 448, "rev-vdW-DF2": 436, "PBEsol": 441}, "harmonic_with_D_per_cm": 444, "normal_intensity_km_per_mol": {"r²SCAN+rVV10": 0.1, "rev-vdW-DF2": 0.1, "PBEsol": 0.6}, "bond_Å": {"r²SCAN+rVV10": 2.144, "rev-vdW-DF2": 2.151, "PBEsol": 2.128}, "force_constant_eV_per_Å2": 7.6}, {"assignment": "antisymmetric Hf–O stretch of O on two Hf and Ru", "at": "O115", "share_percent": 38, "mixed_with": "antisymmetric Hf–O stretch of O on three Hf and Ru (28%); Ru–C stretch of CH on two C and Ru (15%)", "coupling_percent": 7, "modes": 1, "harmonic_per_cm": {"r²SCAN+rVV10": 432, "rev-vdW-DF2": 422, "PBEsol": 425}, "harmonic_with_D_per_cm": 422, "bond_Å": {"r²SCAN+rVV10": 2.063, "rev-vdW-DF2": 2.07, "PBEsol": 2.062}, "force_constant_eV_per_Å2": 7.2}, {"assignment": "antisymmetric Ru–C stretch of CH on two C and Ru", "at": "C138 C139 C141", "share_percent": 57, "coupling_percent": 5, "modes": 1, "harmonic_per_cm": {"r²SCAN+rVV10": 405, "rev-vdW-DF2": 396, "PBEsol": 411}, "harmonic_with_D_per_cm": 390, "normal_intensity_km_per_mol": {"r²SCAN+rVV10": 1.3, "rev-vdW-DF2": 6.6, "PBEsol": 7.3}, "bond_Å": {"r²SCAN+rVV10": 2.144, "rev-vdW-DF2": 2.152, "PBEsol": 2.135}, "force_constant_eV_per_Å2": 7.5}, {"assignment": "symmetric Ru–C stretch of CH on two C and Ru", "at": "C140 C141 C142", "share_percent": 77, "modes": 1, "harmonic_per_cm": {"r²SCAN+rVV10": 399, "rev-vdW-DF2": 394, "PBEsol": 404}, "harmonic_with_D_per_cm": 376, "bond_Å": {"r²SCAN+rVV10": 2.138, "rev-vdW-DF2": 2.145, "PBEsol": 2.127}, "force_constant_eV_per_Å2": 7.3}], "strongest_left_out_for_their_coupling": ["antisymmetric Hf–O stretch of O on three Hf and Ru", "antisymmetric Ru–O stretch of O on three Hf and Ru", "antisymmetric Hf–O stretch of OH on two Hf", "symmetric Hf–O stretch of OH on two Hf", "skeletal bend at OH on two Hf"]}, "difference_spectrum": {"about": "r²SCAN+rVV10's harmonic spectrum of the moving groups alone, after the step less before, for a field along the normal, with Gaussian lines 20 cm⁻¹ wide at half height. These are its largest peaks above 1150 cm⁻¹ that come from the bands given, each as the km/mol of one line of the same height. A band that only shifts makes a loss beside a gain, though one of the two can be too low or too weak to be listed. Gases aren't included. Nor are any groups that were held, whose intensities can change by as much or more, as an adsorbate screens or turns them.", "peaks": [{"per_cm": 3813, "mostly": "O–H stretch of OH on Hf"}, {"per_cm": 3778, "mostly": "O–H stretch of weakly hydrogen-bonded OH on Hf"}, {"per_cm": 3759, "mostly": "O–H stretch of OH on two Hf"}, {"per_cm": 3275, "mostly": "O–H stretch of hydrogen-bonded OH on two Hf"}, {"per_cm": 3238, "gain": 1.5, "mostly": "C–H stretch of CH on two C and Ru"}, {"per_cm": 3128, "mostly": "O–H stretch of hydrogen-bonded OH on two Hf"}], "held_groups": "By PBEsol's forces in fields of ±0.1 V/Å, and with each bond as a local mode, the held bonds' stretches' summed normal intensity goes from 41 to 25 km/mol for 2 O–H."}, "run_times": ["r²SCAN+rVV10 relaxation in VASP, after a rough warm-up in PBEsol, 2 runs (126 to 136 atoms): 1,577 to 2,285 s each on 32 vCPUs (AMD EPYC, Intel Xeon).", "r²SCAN+rVV10 force constants and dipole derivatives by finite differences in VASP, after a rough warm-up in PBEsol, 13 runs (126 to 136 atoms): 2,777 to 10,774 s each on 32 vCPUs (AMD EPYC, Intel Xeon).", "rev-vdW-DF2 relaxation in VASP, after a rough warm-up in PBEsol, 2 runs (126 to 136 atoms): 2,655 to 3,303 s each on 16 vCPUs (Intel Xeon).", "rev-vdW-DF2 force constants and dipole derivatives by finite differences in VASP, after a rough warm-up in PBEsol, 10 runs (126 to 136 atoms): 2,100 to 18,765 s each on 16 vCPUs (AMD EPYC, Intel Xeon).", "PBEsol relaxation in VASP, after a rough warm-up in PBEsol, 2 runs (126 to 136 atoms): 1,535 to 3,364 s each on 16 vCPUs (AMD EPYC, Intel Xeon).", "PBEsol force constants and dipole derivatives by finite differences in VASP, after a rough warm-up in PBEsol, 10 runs (126 to 136 atoms): 1,330 to 14,138 s each on 16 vCPUs (AMD EPYC, Intel Xeon).", "PBEsol Born charges by perturbation theory in VASP, after a rough warm-up in PBEsol, 2 runs (126 to 136 atoms): 7,050 to 7,072 s each on 16 vCPUs (AMD EPYC, Intel Xeon).", "PBEsol forces in two fields along the normal in VASP, after a rough warm-up in PBEsol, 2 runs (126 to 136 atoms): 601 to 917 s each on 16 vCPUs (AMD EPYC)."]}